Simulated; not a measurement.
{"material": "amorphous SiO₂/largely crystalline HfO₂ with an oxide layer of 75% Ti and 25% Nb", "family": "dipole layers between amorphous silica and largely crystalline hafnia", "design": {"dopant": "Ti", "codopant": "Nb", "share": 25}, "added_cations_1e14_per_cm2": {"Nb": 1.81, "Ti": 5.44}, "method": "Learned potentials made this structure. NEP89 quenched the two films, and PET-MAD relaxed them, and then, with every mass set to 25 u, melted the middle of the stack at 5000 K, held it at 3200 K for 4.5 ps, cooled it to 1400 K in 9 ps and then to 100 K, and relaxed it. r²SCAN at 500 eV (PAW, Γ point, dipole correction) then relaxed it for up to 12 steps, towards 0.12 eV/Å. Atoms tagged 0 stayed where the potentials put them, and those tagged 2 moved as one body. The undoped stacks' and crystalline oxides' values were calculated beforehand in the DFT code, with the same PAW files. A threshold shift is the vacuum step of a blank, which is the same stack with a layer of HfO₂, less this stack's.", "check_against_measurements": "This method missed its check: for six elements, differences between mean shifts were 0.32 V off, where 0.25 was allowed and predicting no change gives 0.44. That supports a large change's direction, and not its size. The other quantities are unchecked. No measured shift was compared for Nb. Measured with Ti alone, in other stacks: about +0.25 V for 1 nm of its oxide (Maeng et al., Applied Physics Letters 96, 082905, 2010).", "limits": "There is no silicon channel, gate metal or fixed charge, and the layer was put at the interface by hand. The potentials have no explicit long-range electrostatics. PET-MAD's energies favour large dipoles more than r²SCAN's do, so it probably exaggerates differences between layers. The slab's free faces can set its gap. The melt's height is fixed by an assumed volume for each oxide, which the added thickness mostly repeats.", "note": "This is one small glass. Its step scatters from glass to glass by 0.6 to 1.2 V, depending on the layer, so only the mean of many is a prediction. A state's shares are as the DFT code divides it among the atoms, and another division would give other shares.", "zero_of_the_shifts": "The blank only adds HfO₂ to HfO₂, which should shift nothing, yet its vacuum step lies 0.26 ± 0.05 V from that of the stack with no layer, for an unknown cause. So the zero of these shifts is unsure by about that much, and those from the blank were mostly more negative than the measured ones. This layer's mean shift is negative from the blank and positive from the stack with no layer, so the calculation doesn't show which way it moves a threshold.", "threshold_shift_of_all_cells_V": {"mean": -0.107, "standard_error": 0.066, "cells": 125, "mean_from_the_stack_with_no_layer": 0.155}, "r2SCAN": {"vacuum_step_hafnia_less_silica_eV": -1.088, "slab_gap_eV": 2.69, "highest_filled_state_shares": {"O": 0.95, "Si": 0.0, "Hf": 0.05, "Ti": 0.0, "Nb": 0.0}, "lowest_empty_state_shares": {"O": 0.21, "Si": 0.0, "Hf": 0.01, "Ti": 0.72, "Nb": 0.05}, "threshold_shift_V": -0.437, "largest_force_left_eV_per_angstrom": 0.075, "dopants": {"Nb": {"effective_coordination_number": 4.48, "oxygen_bond_angstrom": 1.913, "share_of_its_oxygens_on_Si": 0.44, "share_of_its_oxygens_on_Hf": 0.22}, "Ti": {"effective_coordination_number": 4.28, "oxygen_bond_angstrom": 1.868, "share_of_its_oxygens_on_Si": 0.15, "share_of_its_oxygens_on_Hf": 0.55}}, "Si_O_Si_bridges": 43, "oxygens_on_one_Si": 10, "O_O_bonds": 0}, "structure_from_the_learned_potentials": {"cell_angstrom": [10.5, 10.5, 29.0], "elements": "O Si Si O O O Si O O O O Si O Si Si O Si Si O O O Si Si O O O O O O O O O Si O O O Si Si O O O Si O O O O Si O Si O Si O O O O Si O O Si Si O O Si Si O O Si O Si O O O Hf O O Hf O O Hf O O O Hf Hf Hf O O Hf O O Hf O O Hf O O O Hf O O O O O O Hf Hf O O O O O O O O O O O Hf Hf O O O O O O Hf Hf O O Hf O O Hf Hf Hf O O O O Hf O Hf Hf Hf O O O O O O Ti O O Ti Nb Ti O Ti O O Ti O O O O Nb O Ti O", "tags": "1101111001111010111110111011011110010100000000110000011001111100100100001221221122211221221112221111111221112112122212211121221222112222211112211111111111111111111111111", "positions_angstrom": [[1.492, 2.588, 9.454], [1.513, 8.089, 9.23], [0.545, 3.571, 8.642], [1.635, 3.54, 12.081], [10.192, 4.325, 9.817], [7.27, 3.009, 13.403], [5.156, 2.009, 11.116], [4.433, 6.752, 5.056], [5.133, 9.379, 5.551], [10.412, 8.414, 9.647], [4.851, 5.468, 9.302], [8.708, 4.884, 10.118], [0.06, 9.827, 12.998], [8.955, 9.348, 6.692], [3.988, 8.529, 10.973], [5.259, 4.156, 5.111], [0.976, 9.377, 14.254], [8.566, 2.109, 13.79], [0.225, 2.553, 16.738], [5.91, 0.994, 10.125], [2.634, 5.766, 13.453], [8.358, 6.497, 7.946], [4.078, 9.367, 13.772], [5.922, 3.436, 11.206], [3.607, 2.236, 10.735], [4.256, 7.725, 7.493], [8.741, 6.41, 9.525], [3.421, 0.245, 16.76], [6.817, 6.023, 7.869], [8.322, 4.713, 11.68], [8.3, 0.929, 14.861], [0.878, 7.775, 14.404], [6.014, 10.155, 9.211], [9.848, 2.943, 7.668], [9.446, 10.3, 7.906], [4.212, 9.575, 12.185], [4.066, 5.213, 5.489], [2.024, 2.391, 10.974], [5.896, 3.523, 7.522], [5.955, 1.586, 5.596], [10.474, 4.151, 5.379], [6.244, 3.152, 5.976], [1.408, 8.662, 7.729], [2.59, 8.597, 5.488], [10.284, 9.016, 5.766], [8.441, 7.936, 7.266], [6.915, 4.142, 12.286], [9.577, 0.106, 10.576], [6.064, 0.06, 6.21], [7.864, 3.404, 5.789], [1.165, 8.214, 6.196], [2.559, 4.74, 5.042], [1.379, 4.453, 7.545], [7.55, 9.525, 9.36], [1.339, 1.045, 11.553], [1.242, 4.994, 5.993], [0.971, 6.608, 6.025], [2.411, 6.666, 9.017], [10.361, 0.507, 11.907], [9.238, 9.62, 9.379], [5.04, 8.985, 9.81], [7.457, 4.155, 9.373], [9.262, 3.897, 6.454], [3.867, 6.323, 8.282], [2.465, 8.765, 10.372], [5.434, 0.229, 7.71], [4.122, 8.143, 5.895], [2.537, 9.701, 14.112], [6.134, 4.733, 8.583], [9.126, 5.378, 7.095], [7.634, 10.082, 6.053], [3.843, 5.244, 7.088], [5.367, 0.217, 16.555], [5.486, 7.902, 22.142], [5.484, 0.125, 21.948], [8.986, 0.052, 19.84], [8.985, 7.901, 22.14], [7.237, 5.415, 23.903], [0.137, 7.854, 18.771], [7.27, 4.07, 20.043], [8.988, 0.125, 21.949], [0.235, 2.974, 23.953], [8.985, 4.122, 23.53], [7.294, 2.681, 18.585], [9.023, 10.309, 16.363], [3.734, 5.416, 23.903], [8.983, 2.651, 22.14], [7.234, 8.187, 18.175], [3.734, 8.224, 23.955], [7.235, 2.974, 23.958], [8.879, 5.412, 19.834], [7.206, 9.349, 19.78], [9.226, 9.246, 18.21], [8.987, 9.371, 23.532], [0.236, 8.224, 23.954], [0.236, 0.166, 23.905], [1.332, 4.024, 18.743], [2.158, 10.289, 19.85], [7.637, 3.236, 16.542], [7.238, 6.582, 20.336], [5.555, 4.016, 18.208], [7.279, 1.359, 20.277], [3.842, 9.16, 20.108], [0.234, 5.416, 23.903], [1.986, 4.121, 23.529], [5.666, 5.401, 19.792], [3.963, 6.471, 20.195], [3.292, 5.906, 17.52], [7.235, 0.164, 23.905], [3.726, 1.177, 20.269], [2.975, 3.364, 16.684], [8.987, 5.375, 21.945], [0.265, 9.454, 20.133], [1.986, 0.124, 21.948], [5.486, 5.376, 21.947], [5.486, 2.651, 22.142], [8.825, 1.197, 18.073], [5.486, 4.122, 23.53], [7.235, 6.787, 22.429], [0.692, 6.535, 17.229], [4.031, 3.782, 13.533], [0.065, 6.544, 20.245], [1.986, 2.65, 22.14], [9.603, 3.169, 14.463], [3.736, 2.975, 23.956], [3.735, 1.535, 22.431], [3.857, 7.68, 18.618], [7.236, 8.223, 23.957], [1.984, 5.375, 21.947], [1.986, 9.371, 23.531], [10.43, 1.625, 20.269], [1.51, 1.082, 18.329], [0.234, 6.786, 22.429], [5.486, 9.372, 23.532], [0.234, 1.536, 22.43], [1.985, 7.902, 22.138], [3.735, 0.165, 23.906], [4.548, 7.883, 14.252], [8.964, 5.61, 15.612], [1.94, 1.381, 16.292], [9.349, 1.618, 12.487], [7.234, 1.536, 22.431], [3.735, 6.787, 22.429], [5.397, 0.05, 19.844], [8.755, 6.771, 18.334], [2.472, 2.063, 14.402], [4.93, 10.484, 14.57], [9.366, 8.336, 15.875], [1.114, 4.78, 15.355], [4.89, 5.348, 15.353], [4.362, 2.066, 14.076], [5.181, 1.451, 12.621], [0.55, 10.386, 15.549], [0.306, 2.552, 18.692], [4.464, 6.129, 13.462], [1.882, 4.908, 17.178], [6.144, 5.42, 12.896], [10.332, 6.878, 15.616], [5.202, 2.338, 15.72], [9.245, 3.854, 18.454], [2.126, 4.024, 13.771], [5.187, 9.226, 18.045], [2.02, 8.584, 18.446], [5.838, 1.281, 18.198], [7.148, 9.566, 16.595], [9.291, 3.873, 16.168], [5.764, 6.775, 18.254], [4.72, 4.041, 16.534], [4.247, 7.085, 11.701]]}, "structure_after_r2SCAN": {"cell_angstrom": [10.5, 10.5, 29.0], "elements": "O Si Si O O O Si O O O O Si O Si Si O Si Si O O O Si Si O O O O O O O O O Si O O O Si Si O O O Si O O O O Si O Si O Si O O O O Si O O Si Si O O Si Si O O Si O Si O O O Hf O O Hf O O Hf O O O Hf Hf Hf O O Hf O O Hf O O Hf O O O Hf O O O O O O Hf Hf O O O O O O O O O O O Hf Hf O O O O O O Hf Hf O O Hf O O Hf Hf Hf O O O O Hf O Hf Hf Hf O O O O O O Ti O O Ti Nb Ti O Ti O O Ti O O O O Nb O Ti O", "tags": "1101111001111010111110111011011110010100000000110000011001111100100100001221221122211221221112221111111221112112122212211121221222112222211112211111111111111111111111111", "positions_angstrom": [[1.488, 2.618, 9.486], [1.529, 8.133, 9.243], [0.545, 3.571, 8.642], [1.647, 3.75, 12.079], [10.179, 4.325, 9.812], [7.226, 3.192, 13.439], [5.134, 2.15, 11.14], [4.433, 6.752, 5.056], [5.133, 9.379, 5.551], [10.427, 8.489, 9.676], [4.851, 5.47, 9.299], [8.706, 4.907, 10.115], [0.051, 10.045, 13.127], [8.955, 9.348, 6.692], [3.998, 8.681, 10.999], [5.259, 4.156, 5.111], [1.027, 9.748, 14.39], [8.548, 2.35, 13.851], [0.221, 3.019, 16.821], [5.867, 1.127, 10.133], [2.64, 6.038, 13.403], [8.358, 6.497, 7.946], [4.079, 9.615, 13.814], [5.908, 3.574, 11.233], [3.589, 2.394, 10.768], [4.256, 7.725, 7.493], [8.754, 6.43, 9.517], [3.438, 0.662, 16.801], [6.817, 6.023, 7.869], [8.312, 4.813, 11.678], [8.26, 1.235, 14.977], [1.026, 8.152, 14.626], [6.026, 10.268, 9.238], [9.848, 2.943, 7.668], [9.446, 10.3, 7.906], [4.176, 9.739, 12.209], [4.066, 5.213, 5.489], [2.008, 2.548, 11.025], [5.896, 3.523, 7.522], [5.955, 1.586, 5.596], [10.474, 4.151, 5.379], [6.244, 3.152, 5.976], [1.408, 8.662, 7.729], [2.59, 8.597, 5.488], [10.284, 9.016, 5.766], [8.441, 7.936, 7.266], [6.891, 4.309, 12.305], [9.622, 0.2, 10.63], [6.064, 0.06, 6.21], [7.864, 3.404, 5.789], [1.165, 8.214, 6.196], [2.559, 4.74, 5.042], [1.379, 4.453, 7.545], [7.569, 9.661, 9.42], [1.315, 1.236, 11.663], [1.242, 4.994, 5.993], [0.971, 6.608, 6.025], [2.424, 6.7, 9.04], [10.337, 0.676, 11.984], [9.264, 9.709, 9.422], [5.06, 9.11, 9.849], [7.461, 4.164, 9.374], [9.262, 3.897, 6.454], [3.867, 6.323, 8.282], [2.486, 8.844, 10.359], [5.434, 0.229, 7.71], [4.122, 8.143, 5.895], [2.572, 10.106, 14.154], [6.134, 4.733, 8.583], [9.126, 5.378, 7.095], [7.634, 10.082, 6.053], [3.843, 5.244, 7.088], [5.396, 0.571, 16.599], [5.418, 8.436, 22.221], [5.417, 0.659, 22.028], [8.933, 0.524, 19.94], [8.918, 8.435, 22.22], [7.17, 5.949, 23.982], [0.086, 8.297, 18.818], [7.214, 4.576, 20.118], [8.92, 0.658, 22.028], [0.167, 3.508, 24.032], [8.918, 4.656, 23.609], [7.26, 3.15, 18.682], [9.009, 10.685, 16.505], [3.667, 5.95, 23.983], [8.916, 3.184, 22.22], [7.163, 8.604, 18.375], [3.667, 8.758, 24.035], [7.167, 3.508, 24.038], [8.818, 5.888, 19.914], [7.136, 9.865, 19.914], [9.142, 9.674, 18.361], [8.919, 9.905, 23.611], [0.168, 8.757, 24.034], [0.169, 0.7, 23.985], [1.373, 4.449, 18.809], [2.084, 10.766, 19.953], [7.569, 3.721, 16.612], [7.165, 7.1, 20.386], [5.511, 4.441, 18.296], [7.222, 1.88, 20.356], [3.77, 9.665, 20.185], [0.167, 5.95, 23.983], [1.918, 4.655, 23.609], [5.584, 5.867, 19.868], [3.9, 6.973, 20.284], [3.208, 6.45, 17.585], [7.168, 0.698, 23.985], [3.664, 1.687, 20.329], [3.064, 3.722, 16.797], [8.92, 5.909, 22.025], [0.206, 9.914, 20.217], [1.919, 0.658, 22.028], [5.418, 5.91, 22.026], [5.418, 3.184, 22.222], [8.788, 1.636, 18.143], [5.418, 4.656, 23.61], [7.167, 7.32, 22.509], [0.629, 6.836, 17.35], [4.035, 4.048, 13.531], [-0.008, 7.042, 20.322], [1.918, 3.184, 22.22], [9.548, 3.454, 14.515], [3.668, 3.508, 24.035], [3.668, 2.069, 22.511], [3.787, 8.159, 18.701], [7.168, 8.757, 24.036], [1.917, 5.909, 22.026], [1.918, 9.905, 23.61], [10.392, 2.108, 20.35], [1.461, 1.516, 18.401], [0.167, 7.32, 22.508], [5.419, 9.906, 23.611], [0.166, 2.069, 22.51], [1.917, 8.436, 22.218], [3.668, 0.699, 23.986], [4.47, 8.097, 14.27], [9.038, 5.961, 15.564], [1.947, 1.792, 16.408], [9.311, 1.786, 12.557], [7.167, 2.07, 22.511], [3.667, 7.32, 22.508], [5.325, 0.556, 19.912], [8.692, 7.192, 18.392], [2.458, 2.425, 14.488], [4.991, 10.662, 14.641], [9.48, 8.724, 16.077], [1.224, 5.096, 15.386], [4.874, 5.605, 15.408], [4.322, 2.333, 14.094], [5.118, 1.624, 12.66], [0.573, 10.795, 15.637], [0.286, 3.038, 18.779], [4.477, 6.353, 13.469], [1.946, 5.306, 17.217], [6.165, 5.61, 12.919], [10.379, 7.253, 15.726], [5.249, 2.599, 15.687], [9.218, 4.291, 18.551], [2.117, 4.319, 13.774], [5.159, 9.67, 18.153], [1.947, 9.049, 18.504], [5.84, 1.715, 18.224], [7.157, 9.907, 16.712], [9.259, 4.242, 16.197], [5.678, 7.21, 18.338], [4.829, 4.274, 16.558], [4.309, 7.246, 11.712]]}, "run_times": ["melt and quench of 2 cells with the learned potential PET-MAD, 64 runs (169 atoms): 2,472 to 5,498 s each on 4 vCPUs (AMD EPYC, Intel Xeon).", "r²SCAN relaxation, 127 runs (169 atoms): 113 to 826 s each on 16 vCPUs (AMD EPYC, Intel Xeon).", "HSE06 single point, 4 runs (169 atoms): 507 to 950 s each on 16 vCPUs (AMD EPYC, Intel Xeon)."]}